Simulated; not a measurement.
{"formula": "PdCu3", "space_group": "Pm-3m", "property": "an error bar on a formation energy", "method": {"name": "BEEF-vdW's ensemble, starting from the crystal as relaxed in r²SCAN", "program": "VASP 6.6.1", "settings": {"compare": "elements"}, "run_in": "BEEF-vdW", "as_run": ["Energies in BEEF-vdW, by VASP. Each spread is one standard deviation over its ensemble of functionals, with the structures and densities held.", "The crystal was relaxed again in BEEF-vdW, without spin, as its ground state had no moments, and its volume grew by 7.2%."], "by_quantity": ["formation energy: BEEF-vdW, with its ensemble's spread"], "in_general": "The crystal, its elements and competing phases are relaxed in BEEF-vdW, a trained functional with an ensemble of variants (Wellendorff et al., 2012). Of our 124 nonmagnetic compounds, 65% had a measured enthalpy within one spread. BEEF-vdW's formation enthalpies were 0.18 eV per atom too shallow for insulators, 0.12 for carbides, nitrides and borides, and about right for intermetallics. The spread misses errors that all variants share, as in NiO. VASP gives the energies, their parts, forces and stresses, and ASE makes the ensemble's members from the parts. Our own scripts step the structures to their minima, take differences between phases, and work out the members' spread and shares."}, "notes": ["Energies in BEEF-vdW, by VASP. Each spread is one standard deviation over its ensemble of functionals, with the structures and densities held.", "It wasn't set against any competing phase."], "structure": {"cell": {"a": 3.673}, "sites": [["Pd", "1a", 0, 0, 0], ["Cu", "3c", 0, 0.5, 0.5]], "relaxed_in": "r²SCAN", "starting_structure": "a measured one from the Crystallography Open Database"}, "values": {"formation_energy_in_BEEF-vdW_in_eV_per_atom": -0.102, "spread_of_the_formation_energy_over_BEEF-vdW's_ensemble_in_eV_per_atom": 0.021}, "notes_on_the_results": {"notes": ["The crystal was relaxed again in BEEF-vdW, without spin, as its ground state had no moments, and its volume grew by 7.2%.", "Formation energy: −0.102 eV per atom, with a spread of 0.021, from fcc Pd (space group Fm-3m, ferromagnetic in BEEF-vdW, unlike the real metal) and fcc Cu (space group Fm-3m)."], "on_the_method": {"uncertainty_of_the_calculation": {"formation energy": "0.02 eV per atom"}}}, "run_times": {"this_calculation": ["VASP, BEEF-vdW single point (4 atoms, 5×5×5 k-mesh, light settings): 20 s on 16 vCPUs (AMD EPYC).", "The learned potential PET-OMat, finite-difference Hessian to precondition DFT's relaxation, 2 runs (4 atoms): 4 to 5 s each on 4 vCPUs (AMD EPYC).", "VASP, BEEF-vdW relaxation, 2 runs (4 atoms): 70 s (2,048 k-points, 3 steps) and 75 s (500 k-points, 4 steps) on 16 vCPUs.", "VASP, BEEF-vdW single point with its error ensemble, 3 runs: from 12 s (1 atom, 20×20×20 k-mesh) to 48 s (1 atom, 19×19×19 k-mesh, spin-polarised) on 16 vCPUs (AMD EPYC), summing to 99 s.", "Together these used 71 vCPU-minutes."]}}